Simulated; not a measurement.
{"formula": "Na3Bi2NpS6", "space_group": "C2/m", "property": "orbital make-up of the electronic states", "method": {"name": "r²SCAN, with Löwdin's projections of the states", "program": "our DFT code", "known_error": "In our tests on 61 crystals, our DFT code and VASP agreed within 0.05 eV on a centre and 1 point on a share nine times in ten, but another choice of orbitals often changes a share by 10 to 60% of itself, and typically moves a centre by 0.1 eV, or by 0.3 for an early metal's d and 0.7 for a metal's p."}, "notes": ["Our DFT code projects the states on free atoms' orbitals, made orthogonal by Löwdin's method, and our own script averages over energy, so counts and shares are approximate.", "A shell's centre is the mean energy of the middle 80% of its filled states, over all its element's atoms, and its marks are the means around their 10% and 90% points. Its count includes its share of the bonds, so a formally empty shell has one too.", "Energies are from the valence-band top, and states are counted down to −12 eV, or −17 for Bi 6s, Bi 6p, Np 6d and S 3p. A shell may have gaps between its marks, so its centre is a mean and needn't be a level. Weight in a distant band can pull a mark far out, and the centre too.", "In reality the 5f states of Np are much changed by spin–orbit coupling and by correlation, which are left out, so their figures are only a rough guide.", "The shares of the highest filled and the lowest empty state are means over any states that are degenerate with them. Those within 0.3 eV can differ, since a flatter band nearby can outweigh that state.", "The rest of the states lies in shells that aren't named, such as most elements' outer s, or in no orbital, as between the atoms. Most metals' empty p shells aren't projected on, so their neighbours' counts and shares take in part of that weight.", "The d shell of Np is wide enough to take in part of the neighbours' states, so its weight in the filled states can be too high.", "These states are calculated without spin–orbit coupling, which would split Bi 6p, and could mix or swap the make-up of the band edges.", "The remaining notes are on the crystal's structure and ground state.", "A partly filled 5f shell has several states in r²SCAN, and a calculation can end in one that is up to 0.1 eV per atom above the lowest, with another gap and another ranking of the magnetic orders.", "The ground state's moments on neptunium are the spins alone, without the orbital moments that spin–orbit coupling brings. The real moments on neptunium, and their order, may be quite different, or they may vanish.", "r²SCAN puts the filled 5f levels of neptunium too high and the empty ones too low, so the real gap may be much wider than r²SCAN's.", "The ground state's two gaps alone don't show whether spin–orbit coupling has inverted the bands.", "With spin–orbit coupling a gap in r²SCAN is usually too narrow, unless the bands are inverted, so it needn't be nearer the real one than the gap without.", "r²SCAN can choose the wrong magnetic order, or give one to a crystal that really has none."], "caution": "The crystal's structure or ground state is in some doubt; see the notes after the results.", "structure": {"cell": {"a": 7.035, "b": 12.183, "c": 7.113, "beta": 109.21}, "sites": [["Na", "2a", 0, 0, 0], ["Na", "4g", 0, 0.33, 0], ["Bi", "4h", 0, 0.1664, 0.5], ["Np", "2d", 0, 0.5, 0.5], ["S", "4i", 0.2469, 0, 0.7381], ["S", "8j", 0.2452, 0.3339, 0.7374]], "relaxed_in": "r²SCAN", "starting_structure": "a calculated one from the Alexandria database"}, "values": {"filled_shells": {"Bi 6s": {"electrons_per_atom": 2.0, "centre_eV": -10.79, "lower_mark_eV": -14.2, "upper_mark_eV": -3.3}, "Bi 6p": {"electrons_per_atom": 2.1, "centre_eV": null, "lower_mark_eV": null, "upper_mark_eV": -3.4}, "Np 6d": {"electrons_per_atom": 1.9, "centre_eV": null, "lower_mark_eV": null, "upper_mark_eV": -2.1}, "Np 5f": {"electrons_per_atom": 4.2, "centre_eV": -0.32, "lower_mark_eV": -1.9, "upper_mark_eV": 0.0}, "S 3p": {"electrons_per_atom": 4.8, "centre_eV": -3.08, "lower_mark_eV": -4.8, "upper_mark_eV": -1.9}}, "shares_within_0.3_eV_of_the_valence_band_top_percent": {"Np 5f": 89, "S 3p": 8, "Bi 6p": 1, "the rest": 1}, "shares_within_0.3_eV_of_the_conduction_band_bottom_percent": {"Bi 6p": 41, "Np 5f": 27, "S 3p": 16, "Np 6d": 1, "the rest": 15}, "shares_of_the_highest_filled_state_percent": {"Np 5f": 86, "S 3p": 12, "Bi 6p": 1, "the rest": 2}, "shares_of_the_lowest_empty_state_percent": {"Bi 6p": 49, "Np 5f": 19, "S 3p": 18, "the rest": 14}}, "ground_state": {"method": "r²SCAN", "program": "our DFT code", "energy_above_hull_meV_per_atom": 2, "magnetic_order": "antiferromagnetic", "kind_of_order_is_decided_in_this_method": false}, "notes_on_the_results": {"notes": ["Part of Bi 6p lies far down, among the s bands, which pull its lower mark down to −12.4 eV, and can pull its centre too, which comes out at −5.22 eV, so neither is given as a value.", "Part of Np 6d lies far down, among the s bands, which pull its lower mark down to −13.2 eV, and can pull its centre too, which comes out at −5.24 eV, so neither is given as a value.", "The remaining notes are on the crystal's structure and ground state.", "Its orders lie further apart than couplings of spins could put them, mostly by their fillings of the 5f orbitals, so the order is in doubt."]}, "run_times": {"this_property": ["Our DFT code, r²SCAN single point with density of states (24 atoms, 48 k-points, 360-point k-mesh for the density of states, spin-polarised): 12 min on 16 vCPUs (Intel Xeon)."]}}